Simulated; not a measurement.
{"fragment": "SiC", "formula": "SiC", "face": "MnP-type RhSi(011)", "about": "Part of a survey of atoms and small clusters of C, B, Si and P, some with N or O, which a precursor or co-reactant might leave in the thermal atomic layer deposition of RhSi on itself. The slab was cut from the crystal at rev-vdW-DF2's lattice (a = 5.570, b = 3.107, c = 6.393 Å), and is 7.0 Å thick, with its lowest 50% of atoms held and Si outermost. In rev-vdW-DF2 it had the lowest surface energy of 38 endings of 9 low-index faces that aren't polar, each in its smallest cell, at chemical potentials midway between those of the film's equilibria with its two neighbouring solids. In rev-vdW-DF2's tests of this slab with Cl, CO and an adatom, a finer k-mesh than the energies' moved an energy of adsorption by up to 0.02 eV (1.2%), and more held layers by 0.05 eV (3.8%), where the percentages are of those energies' mean size. The film is taken to be this form of the crystal, though it may grow in another, or be amorphous.", "method": "Plane-wave PAW DFT. rev-vdW-DF2 made the structures and vibrations, from starts that learned potentials proposed, and r²SCAN+rVV10, optB88-vdW and RPBE are single points on those structures. optB88-vdW is close kin to rev-vdW-DF2, so their agreement shows little, and RPBE has no dispersion, so it binds large fragments too weakly. A star marks what is adsorbed. Each fragment is alone in its cell on a clean face, where a film that grows is crowded and rough. Energies are electronic, with no zero-point energy unless they say so. The slab is Rh48Si48, with its lowest 48 atoms held, in a cell of 1.58 nm² by 22.5 Å, with a dipole correction. Its k-mesh is 2×2 shifted for structures and 2×2 shifted for energies, which are extrapolated from a Gaussian smearing of 0.2 eV. Each energy had a search for lower electronic states. rev-vdW-DF2's also tested for a magnet, and the other methods have spin only where it found one. Free molecules and solids were relaxed in rev-vdW-DF2 too, in cells and meshes of their own, and each method has one cutoff for them and the slab. Atoms count as bonded within 1.22 times the sum of their covalent radii plus 0.1 Å, and hollows of different stacking aren't told apart. Wavenumbers are with the slab held still, so by the reduced mass the stretch of a bond to one of its atoms is too low, by up to about half where that atom is much the lighter.", "search": "The learned potential PET-MAD relaxed 40 starts, which were made by docking it at random sites. It then tried 16 changes to the lowest. Another learned potential relaxed 48 more starts. DFT relaxed 5 of the proposed structures.", "known_errors": ["Against 9 binding energies of H, O and small molecules on Ru, Rh and Ir, derived from measurements, the mean absolute error was 0.33 eV (29% of the mean size) in rev-vdW-DF2, 0.49 (43%) in r²SCAN+rVV10, 0.33 (29%) in optB88-vdW and 0.29 (25%) in RPBE. In rev-vdW-DF2, all of them were too strong. RPBE's error is mostly that of NH₃ and two alkanes, which it binds too weakly or not at all. In rev-vdW-DF2, 7 differences between them of over 0.2 eV (0.61 on average) were 25% off, and 100% had the right sign. So rev-vdW-DF2 missed our pass mark (0.2 eV and 25%, with differences under 50% off and 85% right in sign). Trends between faces are barely tested. No measured case had a halogen, a precursor or a large ligand, or was on Mo or a compound.", "No measured case had B, Si, P, a bare cluster or a C–C scission, and the error in an energy of formation grows with each atom.", "A random 75 early fragments were searched again, about three times as hard and from another seed. In rev-vdW-DF2 that found a state over 0.1 eV lower (3% of a mean formation energy) in 6 of them, by at most 0.8 eV. The larger ones among them had had about 50 to 65 starts on PET-MAD, where later ones have 112."], "formation_energy_eV": {"reaction": "CH4(g) + SiH4(g) → SiC* + 4 H2(g)", "rev-vdW-DF2": 2.33, "r²SCAN+rVV10": 2.71, "optB88-vdW": 2.38, "RPBE": 3.08, "range": "0.75 eV, 29% of their mean size (0.38 eV without RPBE)", "signs": "agree"}, "in_rev-vdW-DF2": {"bonded": "C to 2 Rh and 2 Si; Si to 2 Rh and 1 Si", "bonds_to_the_slab_Å": {"C1–Si(s)": [1.78, 2.09], "C1–Rh(s)": [2.21, 2.38], "Si2–Rh(s)": [2.46, 2.47], "Si2–Si(s)": [2.71]}, "own_bonds_Å": {"C1–Si2": 1.83}, "bader_charge_e": -0.99, "bader_charges_e": {"C1": -2.02, "Si2": 1.03}, "work_function_eV": {"clean": 4.84, "with_it": 4.79}, "d_band_centre_of_the_bonded_atoms_when_clean_eV": -2.06, "largest_move_of_a_slab_atom_Å": 0.85, "wavenumbers_cm-1": "152 235 256 330 429 953", "poses_and_their_eV_above_it_on_the_structures_mesh": [["C to 2 Rh and 2 Si; Si to 2 Rh and 1 Si", 0.0], ["C to 2 Rh and 1 Si; Si to 3 Rh and 2 Si", 0.09], ["C to 2 Rh and 1 Si; Si to 2 Rh", 0.15], ["C to 2 Rh and 2 Si; Si to 3 Rh and 2 Si", 0.21]], "structure_Å": "C1 0.00 0.00 0.44; Si2 1.40 -0.94 1.14; Si(s) 0.79 -0.42 -1.45; Rh(s) 0.95 1.86 -0.71; Rh(s) -1.15 -1.61 -0.54; Si(s) -1.47 1.00 0.61; Rh(s) 1.50 -2.63 -0.65; Rh(s) 3.06 -0.12 -0.49"}, "notes_on_the_results": {"doubts": ["It moves an atom of the slab by 0.85 Å, so it doesn't simply lie on the face as that was cut."]}, "run_times": ["a search for a fragment's poses with the learned potential PET-MAD (98 atoms): 172 s on 16 vCPUs (Intel Xeon).", "relaxations with a learned potential, and not DFT (98 atoms): 6 s on one shared H100.", "rev-vdW-DF2 relaxation of a slab, 6 runs (96 to 98 atoms): 34 to 431 s each on 16 vCPUs (AMD EPYC, Intel Xeon).", "rev-vdW-DF2 single point on a slab, with a search for lower electronic states, 4 runs (96 to 98 atoms): 20 to 436 s each on 16 vCPUs (AMD EPYC, Intel Xeon).", "r²SCAN+rVV10 single point on a slab, with a search for lower electronic states, 2 runs (96 to 98 atoms): 98 to 179 s each on 16 vCPUs (AMD EPYC).", "optB88-vdW single point on a slab, with a search for lower electronic states, 2 runs (96 to 98 atoms): 34 to 116 s each on 16 vCPUs (AMD EPYC, Intel Xeon).", "RPBE single point on a slab, with a search for lower electronic states, 2 runs (96 to 98 atoms): 19 to 94 s each on 16 vCPUs (AMD EPYC, Intel Xeon).", "rev-vdW-DF2 force constants of an adsorbate by finite differences in the DFT code (98 atoms): 200 s on 16 vCPUs (AMD EPYC)."]}